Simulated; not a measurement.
{"formula": "KNH2SeO3", "space_group": "P2_1/c", "property": "Bader charges", "method": {"name": "r²SCAN+rVV10, with Bader's analysis of the density", "program": "our DFT code", "known_error": "In our tests on over 100 crystals, our DFT code's and VASP's mean charges of an element differed by 0.01 e in the median, and by about 0.3 e at most, in perchlorates, where our DFT code's match a calculation with all the electrons."}, "notes": ["A Bader charge is not an oxidation state: in a salt it's usually smaller, and in an alloy it also counts how the atoms share the space.", "Our own script averages the atoms' charges, and gives any maximum of the density on a bond between two like atoms of a non-metal or metalloid to those atoms.", "The remaining notes are on the crystal's structure and ground state.", "The gap in r²SCAN+rVV10 is typically 20 to 30% too narrow, by our tests."], "structure": {"cell": {"a": 7.827, "b": 7.229, "c": 7.454, "beta": 97.47}, "sites": [["K", "4e", 0.1522, 0.1283, 0.3897], ["N", "4e", 0.4342, 0.733, 0.9054], ["H", "4e", 0.4094, 0.6543, 0.7899], ["H", "4e", 0.4616, 0.1827, 0.1056], ["Se", "4e", 0.2532, 0.6133, 0.4076], ["O", "4e", 0.0857, 0.7479, 0.3998], ["O", "4e", 0.2346, 0.0361, 0.7419], ["O", "4e", 0.2958, -0.0018, 0.1007]], "relaxed_in": "r²SCAN+rVV10", "starting_structure": "a measured one from the Crystallography Open Database"}, "values": {"mean_charges_e": {"K": 0.89, "N": -1.21, "H": 0.47, "Se": 2.8, "O": -1.14}, "mean_basin_volumes_Å3": {"K": 19.3, "N": 18.3, "H": 2.7, "Se": 8.9, "O": 17.5}}, "ground_state": {"method": "r²SCAN+rVV10", "program": "our DFT code", "energy_above_hull_meV_per_atom": 237, "magnetic_order": "none"}, "notes_on_the_results": {"notes": ["The remaining notes are on the crystal's structure and ground state.", "Its volume ends 5% smaller than in the measured structure from which it began. The calculation leaves out thermal and zero-point expansion."]}, "run_times": {"this_property": ["Our DFT code, r²SCAN+rVV10 single point with Bader charges (32 atoms, 90 k-points): 19 s on 16 vCPUs (AMD EPYC)."]}}